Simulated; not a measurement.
{"formula": "Rb3Al2As3", "space_group": "P2_1/m", "property": "spin–orbit splittings at the band edges", "method": {"name": "r²SCAN with spin–orbit coupling", "program": "dft", "known_error": "In our tests on 11 semiconductors with no atom heavier than tellurium, r²SCAN's split-off energies were typically 5% under the measured ones (in Carrier and Wei, arXiv:cond-mat/0403409), while its gaps are usually too narrow, and its spin splittings have had only one test against measurement (Sakano et al., arXiv:1205.3005)."}, "notes": ["The bands, and so the gap, were made self-consistent with spin–orbit coupling, with no atom moved.", "The crystal has an inversion, which with time reversal keeps every level twofold, so no band's spins are split.", "The remaining notes are on the crystal's structure and ground state.", "The gap in r²SCAN+rVV10 is typically 20 to 30% too narrow, by our tests."], "structure": {"cell": {"a": 7.77, "b": 5.963, "c": 10.647, "beta": 109.86}, "sites": [["Rb", "2e", 0.0285, 0.25, 0.1466], ["Rb", "2e", 0.3569, 0.25, 0.9383], ["Rb", "2e", 0.9592, 0.25, 0.5905], ["Al", "4f", 0.485, 0.0003, 0.3462], ["As", "2e", 0.3174, 0.25, 0.4645], ["As", "2e", 0.6724, 0.25, 0.2641], ["As", "2e", 0.7279, 0.25, 0.8187]], "relaxed_in": "r²SCAN+rVV10", "starting_structure": "a guess, made by putting other elements into another crystal's structure, and relaxing or resizing it with learned potentials"}, "values": {"r²SCAN_gap_without_the_coupling_eV": 1.83, "r²SCAN_gap_with_the_coupling_eV": 1.83, "valence_top_at": "Γ", "conduction_bottom_at": "Γ", "valence_spin_splitting_meV": 0, "valence_spin_splitting_coefficient_α_eV_Å": 0, "conduction_spin_splitting_meV": 0, "conduction_spin_splitting_coefficient_α_eV_Å": 0}, "ground_state": {"method": "r²SCAN+rVV10", "program": "dft", "energy_above_hull_meV_per_atom": 0, "magnetic_order": "none"}, "notes_on_the_results": {"notes": ["Without the coupling, neither edge is a threefold level that lies clear of the other bands, so no split-off energy is given."]}, "run_times": {"this_property": ["r²SCAN single point (16 atoms, 24 k-points): 12 s on 4 vCPUs (Intel Xeon).", "r²SCAN single point (16 atoms, 96 k-points): 16 s on 16 vCPUs (Intel Xeon).", "r²SCAN single point with band energies (16 atoms, 24 k-points, bands at 63 k-points): 8 s on 16 vCPUs (AMD EPYC).", "r²SCAN single point with band energies (16 atoms, 24 k-points, bands at 5 k-points): 16 s on 4 vCPUs (Intel Xeon).", "r²SCAN+SOC single point with band energies (16 atoms, 24 k-points, with a search for the band edges over many further k-points): 10 s on 16 vCPUs (AMD EPYC).", "Together these used 11 vCPU-minutes."]}}